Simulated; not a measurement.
{"formula": "SrInSn2", "space_group": "P4/mmm", "property": "optical response and colour of a metal", "method": {"name": "r²SCAN", "program": "dft", "known_error": "In our tests on 21 metals, its reflectance near 633 nm missed the measured one by 4 percentage points in the median, but by 19 to 28 in copper, TiN and AuAl₂, and in an earlier test by 38 in VN."}, "notes": ["The spectrum is that of independent particles, without local fields or spin–orbit coupling. The free electrons' damping isn't calculated, but taken as 0.1 eV. The transitions between bands are smeared by 0.1 eV, and their lifetimes, which would smooth peaks and dips, are left out.", "A reflectance is a flat surface's at normal incidence, and the colour is that of its mirror reflection in daylight. They and ε are means over polarisations. The film is free-standing and has that mean ε, and the sunlight is AM1.5G. The sphere is far smaller than the wavelength, and a value for a range is a mean over photon energy.", "The lowest plasmon is taken as the first energy at which ε₁ rises through zero with an ε₂ under 2, or under 5 if that zero is sharp. The strongest peak of energy loss can lie far higher. Over 8 eV ε₁ often grazes zero, so the plasmon can be many eV wide, and another zero could have counted. Its energy hasn't been tested against measurement.", "The remaining notes are on the crystal's structure and ground state.", "r²SCAN puts grey tin, the reference for Sn, about 0.1 eV per atom too far below white tin, the metal (against the real difference in Mehl et al., arXiv:2010.07168). So a metal's formation energy can be about 0.1 eV too high for each Sn atom, as our fit to measured intermetallics also finds, with a wide scatter. That changes its energy above the hull only where elemental Sn is a competing phase."], "caution": "The crystal's structure or ground state is in some doubt; see the notes after the results.", "structure": {"cell": {"a": 4.082, "c": 7.095}, "sites": [["Sr", "1a", 0, 0, 0], ["In", "1b", 0, 0, 0.5], ["Sn", "2h", 0.5, 0.5, 0.2952]], "relaxed_in": "r²SCAN", "starting_structure": "a calculated one from the Alexandria database"}, "values": {"unscreened_plasma_energy_of_free_electrons_eV": 6.28, "least_unscreened_plasma_energy_over_polarisations_eV": 3.42, "polarisation_of_plasmon_and_onset": "across c", "lowest_plasmon_eV": 11.63, "interband_onset_eV": null, "reflectance_percent": {"450 nm": 68, "550 nm": 73, "633 nm": 68, "650 nm": 68}, "permittivity_at_633_nm": {"ε1": -0.77, "ε2": 28}, "interband_ε2": {"0.5 eV": 35, "0.75 eV": 24, "1 eV": 33, "1.25 eV": 20, "1.5 eV": 21, "2 eV": 28, "3 eV": 11, "5 eV": 3.8}, "plasmonic_quality_−ε1/ε2_at_633_nm": 0.03, "colour_CIELAB": {"L*": 88, "a*": -3, "b*": 3, "C*": 4}, "sunlight_absorbed_by_an_opaque_piece_percent": 30, "daylight_through_a_10_nm_film_percent": 16, "width_of_hyperbolic_range_eV": 0.3, "absorption_of_a_small_sphere_in_water_um2_per_um3": {"400 to 700 nm": 13, "700 to 1350 nm": 2.6}, "mean_interband_ε2_from_800_to_2500_nm": 25}, "ground_state": {"method": "r²SCAN", "program": "dft", "energy_above_hull_meV_per_atom": 135, "magnetic_order": "none"}, "notes_on_the_results": {"notes": ["The free electrons' plasma energy is 6.28 eV (7.3 across c and 3.4 along c). The plasmon is given for light polarised across c, where the crystal conducts best. With the transitions between bands, the lowest plasmon lies at 11.63 eV, where that polarisation's ε₁ rises through zero and ε₂, with the free electrons' part, is 0.30.", "Up to 8 eV, the mean ε₂ of the transitions between bands has local peaks of 33 at 1.0 eV and 29 at 2.1 eV. For light polarised across c, the ε₂ of the transitions between bands is already over 1 at 0.3 eV, the lowest energy that is looked at, so no onset is given. A clear window, in which it stays under 1 just above the plasmon, is looked for only where the plasmon lies under 5 eV.", "At 633 nm, by axis, ε is −16 + 20i across c and 29 + 44i along c. Depending on the polarisation, it reflects 71% across c and 62% along c, a contrast of 10 points by the unrounded values.", "The absorption of a small sphere of it in water has no strong, clear peak between 0.5 and 5 eV, but rises to 134 μm² per μm³ by 5 eV. The sphere's plasmon needs ε₁ near −3.5 and a small ε₂.", "From 1.50 eV to 1.80 eV the crystal is hyperbolic: ε₁ is negative for one polarisation and positive for another, and in both larger in size than ε₂. The loss matters least at 1.68 eV, where ε is −22 + 20i across c and 35 + 21i along c. Its lower end is set by the negative ε₁, and just beyond it ε is −26 + 26i across c. Its upper end is set by the negative ε₁, and just beyond it ε is −18 + 18i across c. The next widest such range is from 1.11 to 1.36 eV.", "The remaining notes are on the crystal's structure and ground state.", "Another structure of this formula, one from Alexandria in space group P4/mmm too but with its atoms arranged differently, lies 43 meV per atom below the crystal."]}, "run_times": {"this_property": ["r²SCAN single point with independent-particle optics (4 atoms, 486 k-points, 66 bands, k·p interpolation between the k-points): 54 s on 4 vCPUs (Intel Xeon)."]}}